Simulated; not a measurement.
{"formula": "Sb4Se3S3", "space_group": "Pmc2_1", "property": "point defect", "of": {"defect": "Se on Sb's site", "site": ["Sb", "2b", 0.5, 0.2098, 0.6225]}, "method": {"name": "HSE06 supercell at one k-point, with the atoms held where r²SCAN+rVV10 left them after a search in PBEsol, and corrected for its size", "program": "VASP 6.6.1, with our DFT code for the band gap and the permittivities, and pydefect 0.10.1 for the correction", "known_error": "This sort of defect wasn't checked systematically, but donors' levels deeper than 0.1 eV were 0.3 eV from measured ones on average, and anion vacancies' 0.5 eV."}, "notes": ["Charges from +1 to −1 were calculated, in a supercell of 60 atoms whose images lie 11.4 Å apart. There, at one mean-value k-point, away from Γ, VASP relaxed 14 defect structures with PBEsol, and then, with r²SCAN+rVV10, the best at each charge that the defect held. A relaxation stops, often at its first step in the second functional, once it is predicted to gain under 4 meV more in the first or 8 meV in the second, and that gain is counted. One that runs out of steps may have up to 50 meV left. The size correction (after Kumagai and Oba) uses a static permittivity of 12 to 130 by axis. Of three sites it is on the one that is lowest at a charge of +1, by 0.18 and 0.25 eV in PBEsol. Its other charges were started only there, and on another site its levels may differ. Of the four sites that Sb has, only three were calculated.", "Only the nearest neighbours are listed, so longer bonds may be left out.", "The remaining notes are on the crystal's structure and ground state.", "Without spin–orbit coupling, a narrow gap in r²SCAN+rVV10 of a compound of Sb, Te, Hg or Tl can be too wide as well as too narrow."], "values": {"host_band_gap_eV": 1.49, "stable_charges": [1, -1], "transition_levels": [{"charges": "+1/-1", "above_valence_band_eV": 0.79, "below_conduction_band_eV": 0.7}]}, "structure": {"cell": {"a": 3.913, "b": 11.407, "c": 11.611}, "sites": [["Sb", "2a", 0, 0.0885, 0], ["Sb", "2a", 0, 0.2937, 0.3222], ["Sb", "2b", 0.5, 0.2098, 0.6225], ["Sb", "2b", 0.5, 0.4212, 0.9395], ["Se", "2a", 0, 0.049, 0.6869], ["Se", "2a", 0, 0.3815, 0.5285], ["Se", "2b", 0.5, 0.1233, 0.4152], ["S", "2a", 0, 0.3099, 0.8472], ["S", "2b", 0.5, 0.1968, 0.0932], ["S", "2b", 0.5, 0.4454, 0.2651]], "relaxed_in": "r²SCAN+rVV10", "starting_structure": "a calculated one from the Materials Project"}, "ground_state": {"method": "r²SCAN+rVV10", "program": "our DFT code", "energy_above_hull_meV_per_atom": 7, "magnetic_order": "none"}, "notes_on_the_results": {"notes": ["VASP then ran HSE06 on three of the defect's structures and on the perfect cell, with the atoms held. Those are the states that were stable in r²SCAN or might become so, and the hybrid hasn't tested any other charge. The valence-band top is the perfect cell's highest level, moved by r²SCAN's step from its k-point to the true top, and the gap of 1.5 eV is HSE06's by our DFT code. These values leave out spin–orbit coupling, which narrows the ground state's gap by 0.05 eV.", "As the Fermi level rises through the gap, the defect's charge goes from +1 to −1. (+1/−1) lies 0.79 eV above the valence-band top and 0.70 eV below the conduction-band bottom. It takes more than one electron at once (negative U), and there the charge 0 lies 0.13 eV higher.", "Counting from the valence-band top, the study from r²SCAN+rVV10's energies, in the same gap, has (+1/−1) at 0.78 eV.", "At a charge of +1, it has 5 Se at 2.36 to 3.04 Å, where Sb had 5 Se at 2.60 to 2.98 Å, and lies 0.5 Å off the site. At a charge of −1, it has 2 Se at 2.38 Å, where Sb had 5 Se at 2.60 to 2.98 Å (of which 3 Se are now 3.58 to 3.89 Å away), and lies 1.2 Å off the site."]}, "run_times": {"this_property": ["Our DFT code, r²SCAN single point, 2 runs (20 atoms): 11 s (20 k-points) and 1.7 min (90 k-points) on 4 vCPUs.", "Our DFT code, r²SCAN single point with band energies, 3 runs (20 atoms): from 8 s (48 k-points, bands at 4 k-points) to 37 s (20 k-points, bands at 60 k-points) on 16 vCPUs, summing to 73 s.", "Our DFT code, r²SCAN single point with band energies (20 atoms, 20 k-points, bands at 13 k-points): 23 s on 4 vCPUs (AMD EPYC 9R45).", "Our DFT code, HSE06 single point with band energies (20 atoms, 32 k-points, bands at 2 k-points): 2.9 min on 32 vCPUs (AMD EPYC).", "Our DFT code, r²SCAN DFPT Γ-point phonons, permittivity and Born charges with their ground state (20 atoms, 40 k-points, 160-point k-mesh for the density and further k-points of its own for the field's response): 13 s on one H100 GPU.", "Our DFT code, r²SCAN DFPT Γ-point phonons with their ground state (20 atoms, 162 k-points): 4.8 min on 16 vCPUs (AMD EPYC).", "pydefect, finite-size charge corrections, 15 runs: 2 to 4 s each on 4 vCPUs, summing to 46 s.", "Its runs, timed or not, include those on the perfect crystal, and the semilocal search for the defect's structures."]}}